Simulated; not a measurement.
{"series": "Capture at the (+7/+6) level of defects on a site of O in monoclinic HfO₂", "what_changes": "the atom that is put in", "about": "These values are gathered from the members' own records, and the series may have further members that aren't given here. A pair of members is compared in the methods that have both. The methods disagree on it if two put it in opposite orders, each by more than any stated margin, and it's otherwise too close to tell if one is within that margin. Signs are counted likewise. A percentage is null where the mean size is within the margin. Agreement between methods doesn't show that they're right.", "quantities": [{"quantity": "the level above the valence band, in eV", "methods_and_checks": ["DFT, in supercells of 120 to 224 sites, with the screened hybrid HSE06, r²SCAN with 1/ε∞ of exact exchange (DD-r²SCAN), the middle-range hybrid HISS and plain r²SCAN. Each has its own band edges and its own curves, along the line between the two charges' minima. A small v is a vacancy. HSE06's levels passed their lab check, missing 55 measured ones, mostly in Si, Ge and GaN, by 0.13 eV on average (10% of the gap), while HISS's and r²SCAN's failed it. HSE06's differences within a host missed by 0.14 eV, nearly their own mean size, its only three in oxides were about 0.4 eV too shallow, and no gate oxide or silicon nitride was checked."], "members": [{"member": "P_O", "note": "It lies on site 2 of O's 2 kinds (3 Hf at a mean 2.08 Å in the crystal). +6 is never the stable charge. Its own record has further notes. In P_O(+7), P has left its site. In P_O(+6), P has left its site.", "HSE06": 2.89, "DD-r²SCAN": 3.3, "HISS": 3.49, "r²SCAN": 2.03}, {"member": "As_O", "note": "It lies on site 2 of O's 2 kinds (3 Hf at a mean 2.08 Å in the crystal). +6 is never the stable charge. Its own record has further notes. In As_O(+7), As has left its site. In As_O(+6), As has left its site.", "HSE06": 2.14, "DD-r²SCAN": 2.57, "HISS": 2.79, "r²SCAN": 1.19}], "agreement": {"margin": 0.03, "all methods": {"on_each_member's_sign": {"agree": 2, "disagree": 0}, "on_each_pair's_order": {"agree": 1, "disagree": 0}}, "DD-r²SCAN against HSE06": {"on_each_member's_sign": {"agree": 2, "disagree": 0}, "on_each_pair's_order": {"agree": 1, "disagree": 0}, "mean_difference": 0.42, "mean_absolute_difference_as_percent_of_the_mean_size": 16.7, "mean_absolute_difference_in_changes_between_members_as_percent_of_their_mean_size": 2.7}, "HISS against HSE06": {"on_each_member's_sign": {"agree": 2, "disagree": 0}, "on_each_pair's_order": {"agree": 1, "disagree": 0}, "mean_difference": 0.625, "mean_absolute_difference_as_percent_of_the_mean_size": 24.9, "mean_absolute_difference_in_changes_between_members_as_percent_of_their_mean_size": 6.7}, "r²SCAN against HSE06": {"on_each_member's_sign": {"agree": 2, "disagree": 0}, "on_each_pair's_order": {"agree": 1, "disagree": 0}, "mean_difference": -0.905, "mean_absolute_difference_as_percent_of_the_mean_size": 36.0, "mean_absolute_difference_in_changes_between_members_as_percent_of_their_mean_size": 12.0}}}, {"quantity": "the mean of the two charges' relaxation energies, in eV", "methods_and_checks": ["DFT, in supercells of 120 to 224 sites, with the screened hybrid HSE06, r²SCAN with 1/ε∞ of exact exchange (DD-r²SCAN), the middle-range hybrid HISS and plain r²SCAN. Each has its own band edges and its own curves, along the line between the two charges' minima. A small v is a vacancy. These missed their lab check: 20 in HSE06, mostly in GaN, were too large by 0.17 eV on average (53% of their mean), as an offset and not a factor, though changes within a host were good to 28%."], "members": [{"member": "P_O", "note": "It lies on site 2 of O's 2 kinds (3 Hf at a mean 2.08 Å in the crystal). +6 is never the stable charge. Its own record has further notes. In P_O(+7), P has left its site. In P_O(+6), P has left its site.", "HSE06": 1.95, "DD-r²SCAN": 2.03, "HISS": 2.09, "r²SCAN": 1.87}, {"member": "As_O", "note": "It lies on site 2 of O's 2 kinds (3 Hf at a mean 2.08 Å in the crystal). +6 is never the stable charge. Its own record has further notes. In As_O(+7), As has left its site. In As_O(+6), As has left its site.", "HSE06": 2.26, "DD-r²SCAN": 2.4, "HISS": 2.5, "r²SCAN": 2.08}], "agreement": {"margin": 0.03, "all methods": {"on_each_member's_sign": {"agree": 2, "disagree": 0}, "on_each_pair's_order": {"agree": 1, "disagree": 0}}, "DD-r²SCAN against HSE06": {"on_each_member's_sign": {"agree": 2, "disagree": 0}, "on_each_pair's_order": {"agree": 1, "disagree": 0}, "mean_absolute_difference_as_percent_of_the_mean_size": 5.2, "mean_absolute_difference_in_changes_between_members_as_percent_of_their_mean_size": 19.4}, "HISS against HSE06": {"on_each_member's_sign": {"agree": 2, "disagree": 0}, "on_each_pair's_order": {"agree": 1, "disagree": 0}, "mean_difference": 0.19, "mean_absolute_difference_as_percent_of_the_mean_size": 9.0, "mean_absolute_difference_in_changes_between_members_as_percent_of_their_mean_size": 32.3}, "r²SCAN against HSE06": {"on_each_member's_sign": {"agree": 2, "disagree": 0}, "on_each_pair's_order": {"agree": 1, "disagree": 0}, "mean_absolute_difference_as_percent_of_the_mean_size": 6.2, "mean_absolute_difference_in_changes_between_members_as_percent_of_their_mean_size": 32.3}}}, {"quantity": "the classical barrier to capturing a hole, in eV, where the level is in the gap and the curves give one under 2.5", "methods_and_checks": ["DFT, in supercells of 120 to 224 sites, with the screened hybrid HSE06, r²SCAN with 1/ε∞ of exact exchange (DD-r²SCAN), the middle-range hybrid HISS and plain r²SCAN. Each has its own band edges and its own curves, along the line between the two charges' minima. A small v is a vacancy. These missed their lab check: half of 16 in HSE06 were 0.12 to 2.3 eV where the measured activation energy is under 0.09, so a high one doesn't show that the real capture is slow."], "members": [{"member": "P_O", "note": "It lies on site 2 of O's 2 kinds (3 Hf at a mean 2.08 Å in the crystal). +6 is never the stable charge. Its own record has further notes. In P_O(+7), P has left its site. In P_O(+6), P has left its site.", "HSE06": 0.03, "r²SCAN": 0.01}, {"member": "As_O", "note": "It lies on site 2 of O's 2 kinds (3 Hf at a mean 2.08 Å in the crystal). +6 is never the stable charge. Its own record has further notes. In As_O(+7), As has left its site. In As_O(+6), As has left its site.", "HSE06": 0.0, "DD-r²SCAN": 0.01, "HISS": 0.01}]}]}